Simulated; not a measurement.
{"formula": "YBiO4", "space_group": "P2/c", "property": "infrared spectrum", "method": {"name": "r²SCAN, from the harmonic vibrations at Γ and the Born charges", "program": "dft", "known_error": "In our tests of r²SCAN on 200 measured infrared and Raman lines of 41 crystals, half of the frequencies were within 1.6% and nine in ten within 7%, soft ones worst, but no intensity was compared with a measurement."}, "notes": ["By symmetry, the optical modes are 8Ag + 10Bg, seen in Raman spectra alone; and 7Au + 8Bu, seen in infrared spectra alone.", "Only a few kinds of bond are examined in naming a mode's motion, so it may also stretch others.", "The lines are at their harmonic, transverse frequencies. Stability away from Γ wasn't calculated. Intensities are areas, averaged over directions and for a mole of the formula as it's written. A relative one has the largest as 100, and is null where symmetry forbids the line. Brackets give the direction of the field that is absorbed. Only the main shares of the kinetic energy are given.", "The values leave out spin–orbit coupling.", "The remaining notes are on the crystal's structure and ground state.", "The gap in r²SCAN is typically 20 to 30% too narrow, by our tests."], "caution": "Some of these results are doubtful; see the notes after them.", "structure": {"cell": {"a": 5.251, "b": 5.509, "c": 5.469, "beta": 94.39}, "sites": [["Y", "2e", 0, 0.2341, 0.25], ["Bi", "2f", 0.5, 0.7147, 0.25], ["O", "4g", 0.2442, 0.0593, 0.5709], ["O", "4g", 0.2529, 0.4508, 0.9779]], "relaxed_in": "r²SCAN", "starting_structure": "a calculated one, made by putting other elements into a structure from the Materials Project or the Crystallography Open Database and relaxing it with the learned potential PET-OMat"}, "values": {"infrared_active_lines": 15, "strongest_line_cm-1": 355, "its_intensity_km_per_mol": 843, "total_intensity_km_per_mol": 4700, "highest_polar_longitudinal_frequency_cm-1": 644, "lines": [{"frequency_cm-1": 85, "symmetry": "Ag", "relative_intensity": null, "raman_active": true, "kinetic_energy": "Bi 71%, O 19%"}, {"frequency_cm-1": 87, "symmetry": "Bu (⊥ b)", "relative_intensity": 25, "raman_active": false, "kinetic_energy": "O 63%, Bi 25%"}, {"frequency_cm-1": 108, "symmetry": "Bg", "relative_intensity": null, "raman_active": true, "kinetic_energy": "Bi 79%"}, {"frequency_cm-1": 132, "symmetry": "Au (∥ b)", "relative_intensity": 9, "raman_active": false, "kinetic_energy": "Y 34%, O 34%, Bi 33%"}, {"frequency_cm-1": 135, "symmetry": "Bg", "relative_intensity": null, "raman_active": true, "kinetic_energy": "Bi 91%"}, {"frequency_cm-1": 160, "symmetry": "Bg", "relative_intensity": null, "raman_active": true, "kinetic_energy": "Y 97%"}, {"frequency_cm-1": 167, "symmetry": "Bu (⊥ b)", "relative_intensity": 20, "raman_active": false, "kinetic_energy": "Y 44%, O 41%"}, {"frequency_cm-1": 186, "symmetry": "Ag", "relative_intensity": null, "raman_active": true, "kinetic_energy": "Y 50%, O 50%"}, {"frequency_cm-1": 196, "symmetry": "Bg", "relative_intensity": null, "raman_active": true, "kinetic_energy": "Y 58%, O 38%"}, {"frequency_cm-1": 199, "symmetry": "Au (∥ b)", "relative_intensity": 37, "raman_active": false, "kinetic_energy": "O 63%, Y 35%"}, {"frequency_cm-1": 207, "symmetry": "Bu (⊥ b)", "relative_intensity": 76, "raman_active": false, "kinetic_energy": "O 75%, Y 24%"}, {"frequency_cm-1": 231, "symmetry": "Ag", "relative_intensity": null, "raman_active": true, "kinetic_energy": "O 61%, Y 27%"}, {"frequency_cm-1": 242, "symmetry": "Bu (⊥ b)", "relative_intensity": 22, "raman_active": false, "kinetic_energy": "Y 52%, Bi 26%, O 22%"}, {"frequency_cm-1": 272, "symmetry": "Au (∥ b)", "relative_intensity": 0, "raman_active": false, "kinetic_energy": "O 100%"}, {"frequency_cm-1": 277, "symmetry": "Bu (⊥ b)", "relative_intensity": 11, "raman_active": false, "kinetic_energy": "O 87%"}, {"frequency_cm-1": 284, "symmetry": "Bg", "relative_intensity": null, "raman_active": true, "kinetic_energy": "O 57%, Y 27%, Bi 16%"}, {"frequency_cm-1": 289, "symmetry": "Ag", "relative_intensity": null, "raman_active": true, "kinetic_energy": "O 78%"}, {"frequency_cm-1": 331, "symmetry": "Ag", "relative_intensity": null, "raman_active": true, "kinetic_energy": "O 100%", "motion": "stretches Bi–O"}, {"frequency_cm-1": 350, "symmetry": "Bg", "relative_intensity": null, "raman_active": true, "kinetic_energy": "O 100%"}, {"frequency_cm-1": 355, "symmetry": "Au (∥ b)", "relative_intensity": 100, "raman_active": false, "kinetic_energy": "O 90%"}, {"frequency_cm-1": 379, "symmetry": "Bu (⊥ b)", "relative_intensity": 89, "raman_active": false, "kinetic_energy": "O 91%"}, {"frequency_cm-1": 390, "symmetry": "Bg", "relative_intensity": null, "raman_active": true, "kinetic_energy": "O 97%", "motion": "stretches Bi–O"}, {"frequency_cm-1": 433, "symmetry": "Ag", "relative_intensity": null, "raman_active": true, "kinetic_energy": "O 97%"}, {"frequency_cm-1": 443, "symmetry": "Bg", "relative_intensity": null, "raman_active": true, "kinetic_energy": "O 98%"}, {"frequency_cm-1": 508, "symmetry": "Bu (⊥ b)", "relative_intensity": 84, "raman_active": false, "kinetic_energy": "O 90%", "motion": "stretches Bi–O"}, {"frequency_cm-1": 524, "symmetry": "Au (∥ b)", "relative_intensity": 1, "raman_active": false, "kinetic_energy": "O 99%"}, {"frequency_cm-1": 561, "symmetry": "Au (∥ b)", "relative_intensity": 24, "raman_active": false, "kinetic_energy": "O 98%", "motion": "stretches Bi–O"}, {"frequency_cm-1": 575, "symmetry": "Bu (⊥ b)", "relative_intensity": 49, "raman_active": false, "kinetic_energy": "O 96%", "motion": "stretches Bi–O"}, {"frequency_cm-1": 581, "symmetry": "Ag", "relative_intensity": null, "raman_active": true, "kinetic_energy": "O 98%", "motion": "stretches Bi–O"}, {"frequency_cm-1": 598, "symmetry": "Bg", "relative_intensity": null, "raman_active": true, "kinetic_energy": "O 97%", "motion": "stretches Bi–O"}, {"frequency_cm-1": 609, "symmetry": "Au (∥ b)", "relative_intensity": 10, "raman_active": false, "kinetic_energy": "O 99%", "motion": "stretches Bi–O"}, {"frequency_cm-1": 635, "symmetry": "Ag", "relative_intensity": null, "raman_active": true, "kinetic_energy": "O 98%", "motion": "stretches Bi–O"}, {"frequency_cm-1": 635, "symmetry": "Bg", "relative_intensity": null, "raman_active": true, "kinetic_energy": "O 97%", "motion": "stretches Bi–O"}]}, "ground_state": {"method": "r²SCAN", "program": "dft", "energy_above_hull_meV_per_atom": 0, "magnetic_order": "none"}, "notes_on_the_results": {"notes": ["The second strongest line, at 379 cm⁻¹, is 89% as strong as the strongest, so a small error could make them change places.", "The Born charges, as means over directions and each element's atoms, are 4.12 for Y, 4.84 for Bi and −2.24 for O. A line's dipole needn't follow from the mean Born charges, since their principal values run from −2.81 to −1.57 for O."]}, "run_times": {"this_property": ["r²SCAN DFPT Γ-point phonons, permittivity and Born charges with their ground state (12 atoms, 150 k-points, further k-points of its own for the field's response): 2.1 min on 16 vCPUs (AMD EPYC)."]}}